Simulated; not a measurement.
{"formula": "CaLaIn2", "space_group": "I4/mmm", "property": "optical response and colour of a metal", "method": {"name": "r²SCAN", "program": "dft", "known_error": "In our tests on 21 metals, its reflectance near 633 nm missed the measured one by 4 percentage points in the median, but by 19 to 28 in copper, TiN and AuAl₂, and in an earlier test by 38 in VN."}, "notes": ["The spectrum is that of independent particles, without local fields or spin–orbit coupling. The free electrons' damping isn't calculated, but taken as 0.1 eV. The transitions between bands are smeared by 0.1 eV, and their lifetimes, which would smooth peaks and dips, are left out.", "A reflectance is a flat surface's at normal incidence, and the colour is that of its mirror reflection in daylight. They and ε are means over polarisations. The film is free-standing and has that mean ε, and the sunlight is AM1.5G. The sphere is far smaller than the wavelength, and a value for a range is a mean over photon energy.", "r²SCAN misplaces the f levels of La, so the transitions from or to them are unreliable.", "The lowest plasmon is taken as the first energy at which ε₁ rises through zero with an ε₂ under 2, or under 5 if that zero is sharp. The strongest peak of energy loss can lie far higher. Over 8 eV ε₁ often grazes zero, so the plasmon can be many eV wide, and another zero could have counted. Its energy hasn't been tested against measurement."], "values": {"unscreened_plasma_energy_of_free_electrons_eV": 2.55, "least_unscreened_plasma_energy_over_polarisations_eV": 2.42, "polarisation_of_plasmon_and_onset": "along c", "lowest_plasmon_eV": 11.65, "interband_onset_eV": null, "reflectance_percent": {"450 nm": 51, "550 nm": 54, "633 nm": 57, "650 nm": 57}, "permittivity_at_633_nm": {"ε1": -3.9, "ε2": 19}, "interband_ε2": {"0.5 eV": 47, "0.75 eV": 30, "1 eV": 46, "1.25 eV": 27, "1.5 eV": 25, "2 eV": 18, "3 eV": 9.4, "5 eV": 6.6}, "plasmonic_quality_−ε1/ε2_at_633_nm": 0.21, "colour_CIELAB": {"L*": 79, "a*": 2, "b*": 4, "C*": 4}, "sunlight_absorbed_by_an_opaque_piece_percent": 43, "daylight_through_a_10_nm_film_percent": 29, "width_of_hyperbolic_range_eV": 0.0, "absorption_of_a_small_sphere_in_water_um2_per_um3": {"400 to 700 nm": 21, "700 to 1350 nm": 5.4}, "mean_interband_ε2_from_800_to_2500_nm": 33}, "structure": {"cell": {"a": 7.29, "c": 8.902}, "sites": [["Ca", "4e", 0, 0, 0.2012], ["La", "4d", 0, 0.5, 0.25], ["In", "8h", 0.2898, 0.2898, 0]], "relaxed_in": "r²SCAN", "starting_structure": "a calculated one, made by putting other elements into a structure from the Materials Project or the Crystallography Open Database and relaxing it with the learned potential PET-OMat"}, "ground_state": {"method": "r²SCAN", "program": "dft", "energy_above_hull_meV_per_atom": 0, "magnetic_order": "none"}, "notes_on_the_results": {"notes": ["The free electrons' plasma energy is 2.55 eV (2.4 across c and 2.8 along c). The plasmon is given for light polarised along c, where the crystal conducts best. That polarisation's ε₁ first rises through zero at 0.68 eV, but with an ε₂ of 26 that is too damped to count as a plasmon. The lowest zero that is sharp, or has little loss, is the plasmon at 11.65 eV.", "Up to 8 eV, the mean ε₂ of the transitions between bands has a local peak of 48 at 1.0 eV. For light polarised along c, the ε₂ of the transitions between bands is already over 1 at 0.3 eV, the lowest energy that is looked at, so no onset is given. A clear window, in which it stays under 1 just above the plasmon, is looked for only where the plasmon lies under 5 eV.", "At 633 nm, depending on the polarisation, it reflects 56% across c and 59% along c, a contrast of 3 points.", "The absorption of a small sphere of it in water has no strong, clear peak between 0.5 and 5 eV, but rises to 77 μm² per μm³ by 5 eV. The sphere's plasmon needs ε₁ near −3.5 and a small ε₂.", "From 4.05 eV to 5.07 eV, ε₁ is negative for one polarisation and positive for another, and that is the widest of several such stretches. But to count as hyperbolic it has to be larger in size than ε₂ in both, and no such range is 0.05 eV wide. Within that stretch it comes nearest at 4.45 eV, where ε is −1.7 + 9.3i across c and 1.4 + 7.3i along c."]}, "run_times": {"this_property": ["r²SCAN single point with independent-particle optics (8 atoms, 7×7×7 k-mesh, 147 bands, k·p interpolation between the k-points): 77 s on 4 vCPUs (AMD EPYC)."]}}